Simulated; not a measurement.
{"formula": "C12H17KO", "space_group": "P2_1", "property": "spin–orbit splittings at the band edges", "method": {"name": "r²SCAN with spin–orbit coupling", "program": "dft", "known_error": "In our tests on 11 semiconductors with no atom heavier than tellurium, r²SCAN's split-off energies were typically 5% under the measured ones (in Carrier and Wei, arXiv:cond-mat/0403409), while its gaps are usually too narrow, and its spin splittings have had only one test against measurement (Sakano et al., arXiv:1205.3005)."}, "notes": ["The bands, and so the gap, were made self-consistent with spin–orbit coupling, with no atom moved.", "Coordinates of k are in the reciprocal axes of the conventional cell.", "The remaining notes are on the crystal's structure and ground state.", "The gap in r²SCAN+rVV10 is typically 20 to 30% too narrow, by our tests."], "values": {"r²SCAN_gap_without_the_coupling_eV": 3.18, "r²SCAN_gap_with_the_coupling_eV": 3.18, "valence_top_at": "zone-boundary point k = (0.5, 0, −0.5)", "conduction_bottom_at": "near k = (0.21, 0, 0.38)", "valence_spin_splitting_meV": 0, "valence_spin_splitting_coefficient_α_eV_Å": "under 0.05", "conduction_spin_splitting_meV": 0}, "structure": {"cell": {"a": 9.259, "b": 6.406, "c": 9.865, "beta": 99.4}, "sites": [["K", "2a", 0.1676, 0.0271, 0.4856], ["H", "2a", 0.0272, 0.216, 0.7591], ["H", "2a", 0.0466, 0.0365, 0.8983], ["H", "2a", 0.037, 0.3549, 0.3215], ["H", "2a", 0.1066, 0.7046, 0.1316], ["H", "2a", 0.1182, 0.2217, 0.1096], ["H", "2a", 0.1551, 0.56, 0.7846], ["H", "2a", 0.2592, 0.1765, 0.2514], ["H", "2a", 0.2739, 0.3845, 0.1392], ["H", "2a", 0.2944, 0.8919, 0.8601], ["H", "2a", 0.3104, 0.6996, 0.9902], ["H", "2a", 0.298, 0.2378, 0.7521], ["H", "2a", 0.3127, 0.3072, 0.927], ["H", "2a", 0.357, 0.6836, 0.2618], ["H", "2a", 0.4565, 0.7431, 0.9001], ["H", "2a", 0.4585, 0.3625, 0.8365], ["H", "2a", 0.4838, 0.8111, 0.6896], ["H", "2a", 0.525, 0.8527, 0.4505], ["C", "2a", 0.032, 0.6108, 0.1822], ["C", "2a", 0.1171, 0.4455, 0.2754], ["C", "2a", 0.1961, 0.2977, 0.1897], ["C", "2a", 0.1968, 0.5128, 0.5315], ["C", "2a", 0.2204, 0.5441, 0.3929], ["C", "2a", 0.2734, 0.5709, 0.785], ["C", "2a", 0.2946, 0.6152, 0.6392], ["C", "2a", 0.3371, 0.7363, 0.8889], ["C", "2a", 0.3387, 0.664, 0.3673], ["C", "2a", 0.3393, 0.3564, 0.8279], ["C", "2a", 0.4099, 0.7348, 0.6079], ["C", "2a", 0.4343, 0.7593, 0.4727], ["O", "2a", 0.0925, 0.394, 0.5602]], "relaxed_in": "r²SCAN+rVV10", "starting_structure": "a measured one from the Crystallography Open Database"}, "ground_state": {"method": "r²SCAN+rVV10", "program": "dft", "energy_above_hull_meV_per_atom": 79, "magnetic_order": "none"}, "notes_on_the_results": {"notes": ["Without the coupling, neither edge is a threefold level that lies clear of the other bands, so no split-off energy is given.", "Spins at the valence edge: the band's two branches lie within 1 meV of each other. Near the zone-boundary point k = (0.5, 0, −0.5) they have no splitting that is linear in k, or one with a coefficient under 0.05 eV Å.", "Spins at the conduction edge: the band's two branches lie within 1 meV of each other. The edge lies 0.153 Å⁻¹ from the zone-boundary point k = (0, 0, 0.5), where time reversal makes them meet, and 2.8 meV lower than the band there. That is more than the splitting, so the edge has been moved by something else, and no linear coefficient describes it.", "The remaining notes are on the crystal's structure and ground state.", "Its volume ends 7% smaller than in the measured structure from which it began. The calculation leaves out thermal and zero-point expansion."]}, "run_times": {"this_property": ["r²SCAN single point, 2 runs (62 atoms): 14 s (18 k-points) and 22 s (72 k-points) on 16 vCPUs (AMD EPYC).", "r²SCAN single point with band energies, 3 runs (62 atoms, 18 k-points): from 13 s (bands at 10 k-points) to 27 s (bands at 62 k-points) on 16 vCPUs (AMD EPYC), summing to 58 s.", "r²SCAN+SOC single point with band energies (62 atoms, 18 k-points, with a search for the band edges over many further k-points): 2.5 min on 16 vCPUs (AMD EPYC).", "Together these used 64 vCPU-minutes."]}}